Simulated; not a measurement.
{"formula": "RbZn2(BO3)Cl2", "space_group": "R32", "property": "point defect", "of": {"defect": "Be on B's site"}, "method": {"name": "r²SCAN supercell at one k-point, searched from several starting structures in PBEsol, corrected for its size, and set against HSE06's band edges", "program": "VASP 6.6.1, with our DFT code for the band edges and the permittivity, and pydefect 0.10.1 for the correction", "known_error": "Twenty-four acceptors' levels were 0.26 eV from measured ones on average, and mostly too deep, and localised holes were up to 0.8 eV too deep; formation energies were 0.5 eV off for Schottky and Frenkel pairs, nearly all in halides, and a like calculation of neutral oxygen vacancies was 0.8 eV off."}, "notes": ["Charges from +1 to −1 were calculated, in a supercell of 54 atoms whose images lie 9.9 Å apart. There, at one mean-value k-point, away from Γ, VASP relaxed nine defect structures with PBEsol, and then, with r²SCAN, the best at each charge that the defect held. A relaxation stops, often at its first step in the second functional, once it is predicted to gain under 4 meV more in the first or 8 meV in the second, and that gain is counted. One that runs out of steps may have up to 50 meV left. The size correction (after Kumagai and Oba) uses a static permittivity of 4.5 to 5.2 by axis.", "The remaining notes are on the crystal's structure and ground state.", "The gap in r²SCAN is typically 20 to 30% too narrow, by our tests."], "caution": "Some of these results are doubtful; see the notes after them.", "structure": {"cell": {"a": 4.972, "c": 27.379}, "sites": [["Rb", "3a", 0, 0, 0], ["Zn", "6c", 0, 0, 0.1926], ["B", "3b", 0, 0, 0.5], ["O", "9e", 0.7236, 0, 0.5], ["Cl", "6c", 0, 0, 0.275]], "relaxed_in": "r²SCAN", "starting_structure": "a calculated one from the Open Quantum Materials Database"}, "values": {"host_band_gap_eV": 5.61, "stable_charges": [0, -1], "further_charges_may_be_stable": true, "transition_levels": [{"charges": "0/-1", "above_valence_band_eV": 2.1, "below_conduction_band_eV": 3.5, "kind": "hole localised at the defect"}], "formation_energy_with_fermi_level_at_valence_band_top_eV": {"+1": 3.04, "0": 2.18, "-1": 4.28}, "formation_energy_with_fermi_level_in_mid_gap_eV": 1.47, "growth_for_these_energies": {"favours_the_defect": "most", "chemical_potentials_from_elements_at_0_K_eV": {"Be": -4.86, "B": -5.05}, "in_equilibrium_with": ["O₂ gas at 1000 K and 1 bar", "solid ZnO from the Materials Project", "solid Rb₂ZnCl₄ from the Materials Project", "solid BeO from the Materials Project"]}, "unpaired_electrons": {"0": 1, "-1": 0}, "capture_of_a_carrier": {"charge_before": 0, "captures": "electron", "zero_phonon_line_eV": 3.5, "relaxation_energy_eV": 0.97, "mean_phonon_energy_meV": 76, "huang_rhys_factor": null, "classical_barrier_to_nonradiative_capture_eV": 1.66, "emission_peak_if_radiative_eV": 2.54, "emission_width_at_300_K_eV": 0.67}}, "ground_state": {"method": "r²SCAN", "program": "our DFT code", "energy_above_hull_meV_per_atom": 0, "magnetic_order": "none"}, "notes_on_the_results": {"notes": ["Aligned by the mean electrostatic potential, HSE06's valence-band top lies 0.90 eV below r²SCAN's, and its conduction-band bottom 0.34 eV above r²SCAN's, whose gap is 4.37 eV with the supercell's settings. Unless it is said below, a deep level stays put while those edges move, so its depth changes by that edge's shift.", "At the level (0/−1) the hole is localised on a single O (one with 1 Be and 2 Zn neighbours). Its energy is taken from the orbital that it empties, in the distorted cell with that orbital filled, since r²SCAN would spread it out, and moves with the valence-band top from r²SCAN to HSE06. It isn't known whether the defect can turn positive, since no starting structure put a second hole into the first one's distortion.", "At a charge of −1, it has 3 O at 1.51 Å, where B had 3 O at 1.37 Å. At a charge of 0 the defect has the localised hole. 73% of its orbital is on one O. The O's bond to Be, of 1.51 Å, lengthens by 0.09 Å, and its 2 bonds to Zn, of 1.88 Å, lengthen by 0.10 Å. Farther out, one O at 2.61 Å moves most, by 0.23 Å.", "At a charge of 0 the defect can capture an electron from the conduction-band bottom, which frees 3.50 eV. The atoms then move, by 5.0 amu^½ Å in mass-weighted distance, and give 0.97 eV to phonons, so the emission peaks at 2.54 eV. Of that relaxation, 0.39 eV is the correction for the cell's size, mostly for the ions' polarisation beyond it. The motion and its forces are only those within the cell. By the forces that set off that motion, the phonons' mean energy is 76 meV, and so the Huang–Rhys factor is 13. That makes the band 0.64 eV wide at half its height in the cold, and 0.67 eV at 300 K. The two states' parabolas cross 1.7 eV up, which is the classical barrier to capture without light. Any error in HSE06's gap passes into these energies. Stiff modes rule the phonons' mean energy, and far softer ones the atoms' motion, so that Huang–Rhys factor can't be trusted. In our tests in GaN, this method's emission peaks were 0.15 to 0.9 eV too low.", "By this method a hole also traps itself in the perfect crystal, by 0.42 eV, so no more than the rest of its depth binds it to the defect.", "Cl₂ and O₂ are taken as no richer than at 1000 K and 1 bar, and all else is at 0 K. With the Fermi level less than 1.33 eV below the conduction-band bottom its energy is below zero, so it would form until it had pushed the Fermi level back.", "Only the nearest neighbours are listed, so longer bonds may be left out. HSE06 often makes so wide a gap too narrow, by a few tenths of an eV or, in the widest, by over 2 eV, so levels may lie further from one edge or both than is given, and one just inside the true gap may be missed. The edges' error also passes into the formation energies of charged states, and of those with a shallow or localised carrier."]}, "run_times": {"this_property": ["Our DFT code, r²SCAN single point (9 atoms, 49 k-points): 8 s on 4 vCPUs (AMD EPYC).", "Our DFT code, HSE06 single point with band energies (9 atoms, 32 k-points, bands at 1 k-point): 23 s on 16 vCPUs (AMD EPYC).", "Our DFT code, r²SCAN single point with band energies (9 atoms, 108 k-points, bands at 4 k-points): 10 s on 4 vCPUs (AMD EPYC).", "Our DFT code, r²SCAN DFPT Γ-point phonons, permittivity and Born charges with their ground state (9 atoms, 49 k-points, further k-points of its own for the field's response): 23 s on 16 vCPUs (AMD EPYC).", "pydefect, finite-size charge corrections, 13 runs: 2 to 4 s each on 4 vCPUs (AMD EPYC), summing to 38 s.", "Its runs, timed or not, include those on the perfect crystal, and any on an element, but not those behind its hull of competing phases."]}}